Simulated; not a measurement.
{"formula": "La6CuSb2", "space_group": "P-62m", "property": "a calculation that gave no result", "of": {"calculation": "a calculation of field gradients", "settings": {"element": "Cu", "spin_orbit": false}}, "method": {"name": "a calculation of field gradients, for the crystal as relaxed in r²SCAN+rVV10", "program": "dft"}, "notes": ["The remaining notes are on the crystal's structure and ground state.", "r²SCAN+rVV10 can give a metal moments that are too large, or that the real one lacks, and can choose the wrong order."], "caution": "The crystal's structure or ground state is in some doubt; see the notes after the results.", "structure": {"cell": {"a": 8.646, "c": 4.381}, "sites": [["La", "3f", 0.422, 0, 0], ["La", "3g", 0.7658, 0, 0.5], ["Cu", "1a", 0, 0, 0], ["Sb", "2d", "1/3", "2/3", 0.5]], "relaxed_in": "r²SCAN+rVV10", "starting_structure": "a calculated one from the Alexandria database"}, "ground_state": {"method": "r²SCAN+rVV10", "program": "dft", "energy_above_hull_meV_per_atom": 37, "magnetic_order": "ferromagnetic", "kind_of_order_is_decided_in_this_method": false}, "notes_on_the_results": {"notes": ["The electrons settled in another state when they were calculated again.", "The remaining notes are on the crystal's structure and ground state.", "The magnetic order is undecided, since the lowest states are too close to rank with confidence.", "In its magnetic order, a distortion strains the crystal by up to 0.7% and shifts atoms by up to 0.04 Å, which is averaged out in the structure that is given."]}, "run_times": {"this_calculation": ["r²SCAN+rVV10 single point with electric field gradients, 3 runs (9 atoms, spin-polarised): from 12 min (660 k-points) to 14 min (1,440 k-points) on 16 vCPUs (AMD EPYC), summing to 38 min."]}}